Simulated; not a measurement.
{"formula": "YAsO4", "space_group": "I4_1/a", "property": "lattice thermal conductivity", "of": {"temperature_K": 600}, "method": {"name": "the phonons' Boltzmann equation with three-phonon, four-phonon and isotope scattering, and wave-like tunnelling between branches, on forces from r²SCAN", "program": "The DFT code, phono3py 4.13 and FourPhonon 1.3, with our own scripts for the force constants", "known_error": "In our test of r²SCAN near 300 K on 44 crystals that are bonded in three dimensions, it lay typically 13% above single crystals' measured values and 50% above polycrystals', and one in ten was off by a factor of 2."}, "notes": ["The crystal is taken as perfectly ordered, and any mixing of its elements on one kind of site, as in a solid solution, would usually lower the conductivity, and greatly if their masses differ widely.", "The conductivity is a mean over directions, for the perfect lattice as it is at 0 K, whether or not that survives to this temperature.", "The force constants were fitted to the forces in 118 randomly displaced supercells, with Born charges found by perturbation theory with r²SCAN.", "The strongest bonds set the cubic forces' share, which says little of a loosely held atom.", "The carriers' medians are weighted by the heat that each mode carries, and that of the free path needn't be the product of the other two. These medians follow whichever modes still carry the heat, so more scattering can raise them.", "Branches are counted from the lowest at each wavevector.", "The phonons' mesh has 810 wavevectors, and a listed mode's share of the heat is that of all its equivalent wavevectors together. The modes nearest Γ also stand for the longer waves that the mesh misses, so their shares, and those of the lowest frequencies, depend on the mesh.", "Tunnelling between branches is in the conductivity, and is left out of the shares of the heat and of the medians.", "Wavevectors q are in the reciprocal axes of the conventional cell.", "The remaining notes are on the crystal's structure and ground state.", "The gap in r²SCAN is typically 20 to 30% too narrow, by our tests."], "caution": "The crystal's structure or ground state is in some doubt; see the notes after the results.", "values": {"conductivity_W_per_m_K": 5.8, "conductivity_by_axis_W_per_m_K": {"a": 6.4, "b": 6.4, "c": 4.5}, "isotopically_pure_conductivity_W_per_m_K": 5.8, "conductivity_in_100_nm_grains_W_per_m_K": 4.7, "conductivity_by_axis_within_one_100_nm_grain_W_per_m_K": {"a": 5.2, "b": 5.2, "c": 3.7}, "frequency_below_which_heat_is_carried_in_100_nm_grains_cm-1": {"50%": 112, "90%": 270}, "percent_of_heat_by_the_lowest_three_branches_in_100_nm_grains": 65, "lattice_thermal_diffusivity_mm2_per_s": 1.8, "isochoric_heat_capacity_MJ_per_m3_K": 3.22, "heat_carriers": {"median_free_path_nm": 13, "median_speed_km_per_s": 3.4, "median_lifetime_ps": 3.2, "percent_of_heat_capacity_that_carries_half_the_heat": 1.7}, "frequency_below_which_heat_is_carried_cm-1": {"50%": 100, "90%": 241}, "percent_of_heat_by_frequency_cm-1": {"0 to 50": 17, "50 to 100": 33, "100 to 150": 25, "150 to 200": 12, "200 to 250": 4, "250 to 300": 3, "300 to 350": 2, "over 350": 5}, "percent_of_heat_by_branch": {"1": 24, "2": 23, "3": 24, "4": 3, "5": 4, "6": 4, "7 to 36": 18}, "modes_that_carry_the_most_heat": [{"branch": 3, "at": "q = (1/9, 0, 0)", "equivalent_wavevectors": 4, "frequency_cm-1": 53, "speed_km_per_s": 7.2, "lifetime_ps": 15, "percent_of_heat": 4.5}, {"branch": 2, "at": "q = (1/9, 0, 0)", "equivalent_wavevectors": 4, "frequency_cm-1": 31, "speed_km_per_s": 4.8, "lifetime_ps": 24, "percent_of_heat": 3.1}, {"branch": 3, "at": "q = (1/9, 0, 1/5)", "equivalent_wavevectors": 8, "frequency_cm-1": 65, "speed_km_per_s": 6.7, "lifetime_ps": 7.4, "percent_of_heat": 2.9}, {"branch": 1, "at": "q = (1/9, 0, 1/5)", "equivalent_wavevectors": 8, "frequency_cm-1": 34, "speed_km_per_s": 3.6, "lifetime_ps": 20, "percent_of_heat": 2.3}, {"branch": 2, "at": "q = (1/9, 0, 1/5)", "equivalent_wavevectors": 8, "frequency_cm-1": 39, "speed_km_per_s": 4.3, "lifetime_ps": 12, "percent_of_heat": 2.0}, {"branch": 3, "at": "q = (1/9, 1/9, 1/5)", "equivalent_wavevectors": 8, "frequency_cm-1": 84, "speed_km_per_s": 6.7, "lifetime_ps": 4.6, "percent_of_heat": 1.6}, {"branch": 1, "at": "q = (1/9, 1/9, 0)", "equivalent_wavevectors": 4, "frequency_cm-1": 37, "speed_km_per_s": 4.1, "lifetime_ps": 20, "percent_of_heat": 1.6}, {"branch": 3, "at": "q = (0, 0, 1/5)", "equivalent_wavevectors": 2, "frequency_cm-1": 39, "speed_km_per_s": 6.5, "lifetime_ps": 18, "percent_of_heat": 1.5}], "heat_capacity_weighted_anharmonic_linewidth_percent_of_frequency": 2.3, "cubic_forces_at_classical_thermal_displacements_percent_of_harmonic": 19, "four_phonon_percent_of_heat_carrying_phonons_scattering": 6, "tunnelling_percent_of_conductivity": 9}, "structure": {"origin_choice": 2, "cell": {"a": 4.996, "c": 11.217}, "sites": [["Y", "4a", 0, 0.25, 0.125], ["As", "4b", 0, 0.25, 0.625], ["O", "16f", 0.1463, 0.0006, 0.2962]], "relaxed_in": "r²SCAN", "starting_structure": "a calculated one from the Open Quantum Materials Database"}, "ground_state": {"method": "r²SCAN", "program": "dft", "energy_above_hull_meV_per_atom": 7, "magnetic_order": "none"}, "notes_on_the_results": {"notes": ["The conductivity would be 6% higher without four-phonon scattering, and 1% lower in the relaxation-time approximation.", "Our own correction for the longest sound waves, which phono3py's mesh samples poorly, gives 10% of the conductivity.", "The grains' walls are taken to scatter every phonon. The conductivity in grains includes 0.49 W/(m K) of tunnelling, which was calculated again with the walls' scattering added to the modes' widths. The values by axis within one grain include tunnelling.", "Tunnelling isn't calculated again for the mean values without four-phonon scattering and with one isotope of each element, but is held at 0.49 W/(m K).", "By the fitted force constants, the lowest optical mode at Γ is 156 cm⁻¹, moving the atoms mostly perpendicular to c, with 71% of its kinetic energy on Y and 19% on As; and the lowest mode of the waves that double the cell, at the zone-boundary point q = (0, 0, 1), is 93 cm⁻¹, moving the atoms mostly perpendicular to c, with 54% of its kinetic energy on Y, 27% on As and 19% on O. A mode can be low because its atoms are heavy, so these shares needn't show which atom is held most loosely.", "A separate calculation of its harmonic spectrum, by frozen waves, found no imaginary mode at its own wavevectors.", "The remaining notes are on the crystal's structure and ground state.", "The crystal lies 7 meV per atom above another structure of this formula, one from the Materials Project in space group I4_1/amd."]}, "run_times": {"this_property": ["Drawing of randomly displaced supercells: 2 s on 4 vCPUs (Intel Xeon).", "r²SCAN single point, 24 runs (60 atoms): from 8 s (2×2×2 k-mesh) to 16 s (12 k-points) on 16 vCPUs (AMD EPYC), summing to 4.1 min.", "r²SCAN single point, 98 runs: from 10 s (48 atoms, 4 k-points) to 27 s (60 atoms, 6 k-points) on 4 vCPUs (AMD EPYC), summing to 29 min.", "r²SCAN DFPT permittivity and Born charges with their ground state (12 atoms, 75 k-points, further k-points of its own for the field's response): 9 s on 16 vCPUs (AMD EPYC).", "phono3py and FourPhonon, phonon Boltzmann transport with three-phonon scattering and randomly sampled four-phonon processes, after a fit of force constants to given forces (12 atoms, 810 three-phonon q-points): 3.3 min on 16 vCPUs (AMD EPYC).", "Together these used 4.0 vCPU-hours."]}}